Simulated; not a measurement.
{"series": "the reactions of one O vacancy (at O228, a vacancy of O) in a stack of amorphous HfO₂ on amorphous Al₂O₃, by the reagent", "what_changes": "the reagent", "about": "These values are gathered from the members' own records, and the series may have further members that aren't given here. A pair of members is compared in the methods that have both. The methods disagree on it if two put it in opposite orders, each by more than any stated margin, and it's otherwise too close to tell if one is within that margin. Signs are counted likewise. A percentage is null where the mean size is within the margin. Agreement between methods doesn't show that they're right.", "quantities": [{"quantity": "the barrier from the start, in eV", "methods_and_checks": [{"for": ["H that leaves", "a proton that strips its H"], "about": "Plane-wave PAW DFT, with waves that fade out about a cutoff of 510 eV and end at 561, the one k-point (¼, ¼, ¼) and 0.01 eV of Gaussian smearing. A learned potential proposed each route, and r²SCAN and HSE06 each relaxed its ends and its elastic band, unless a member's note says otherwise. The other hybrids are single points on HSE06's path, and the other functionals on r²SCAN's. Each member has its own lowest route, so the partner atoms can differ, as well as what the series changes. A route has a start and an end. Each is this route's own local minimum, with the reactants or the products side by side, and their lowest form can lie well under it. Against 10 measured activation energies of H₂'s reaction with dangling bonds and of the H's loss, with zero-point terms, HSE06 was 0.35 eV off on average (16% of their size). That missed our marks, but beat predicting no change between like cases. The others' mean misses were: HISS 0.36 eV (17%), r²SCAN 0.39 eV (18%). At the Si and Ge of a channel, its barriers counted from H₂ in the gas were on average 0.33 eV too low (21%), and its energies to free an H atom 0.48 eV too high (18%). Some of the measured barriers count from H₂ dissolved in the oxide, which could move that first error by 0.1 eV (6%) either way. Those are all in Si, SiGe, SiC or SiO₂, and no other material's, passivant's or step's energy was checked."}, {"for": ["H₂"], "about": "Plane-wave PAW DFT, with waves that fade out about a cutoff of 510 eV and end at 561, the one k-point (¼, ¼, ¼) and 0.01 eV of Gaussian smearing. A learned potential proposed each route, and r²SCAN and HSE06 each relaxed its ends and its elastic band, unless a member's note says otherwise. The other hybrids are single points on HSE06's path, and the other functionals on r²SCAN's. Each member has its own lowest route, so the partner atoms can differ, as well as what the series changes. A route has a start and an end. Each is this route's own local minimum, with the reactants or the products side by side, and their lowest form can lie well under it. A site alone was relaxed once from the clean stack's structure, with no search for lower forms. Against 10 measured activation energies of H₂'s reaction with dangling bonds and of the H's loss, with zero-point terms, HSE06 was 0.35 eV off on average (16% of their size). That missed our marks, but beat predicting no change between like cases. The others' mean misses were: HISS 0.36 eV (17%), r²SCAN 0.39 eV (18%). At the Si and Ge of a channel, its barriers counted from H₂ in the gas were on average 0.33 eV too low (21%), and its energies to free an H atom 0.48 eV too high (18%). Some of the measured barriers count from H₂ dissolved in the oxide, which could move that first error by 0.1 eV (6%) either way. Those are all in Si, SiGe, SiC or SiO₂, and no other material's, passivant's or step's energy was checked."}], "members": [{"member": "H that leaves", "note": "The step is H in the O vacancy → the vacancy + H on a nearby anion, in a cell of charge +1.", "HSE06": 3.33, "HISS": 3.67, "r²SCAN": 3.41}, {"member": "H₂", "note": "The step is the O vacancy + H₂ → 2 H on its cations.", "HSE06": 0.91, "HISS": 1.01, "r²SCAN": 0.8, "r²SCAN+rVV10": 0.79, "RPBE": 0.82}, {"member": "a proton that strips its H", "note": "The step is H in the O vacancy + H on a nearby anion → the vacancy + H₂, in a cell of charge +2.", "HSE06": 0.54, "HISS": 0.59, "r²SCAN": 0.44}], "agreement": {"margin": 0.05, "all methods": {"on_each_member's_sign": {"agree": 3, "disagree": 0}, "on_each_pair's_order": {"agree": 3, "disagree": 0}}, "HISS against HSE06": {"on_each_member's_sign": {"agree": 3, "disagree": 0}, "on_each_pair's_order": {"agree": 3, "disagree": 0}, "mean_difference": 0.163, "mean_absolute_difference_as_percent_of_the_mean_size": 10.3, "mean_absolute_difference_in_changes_between_members_as_percent_of_their_mean_size": 10.4}, "r²SCAN against HSE06": {"on_each_member's_sign": {"agree": 3, "disagree": 0}, "on_each_pair's_order": {"agree": 3, "disagree": 0}, "mean_difference": -0.0433, "mean_absolute_difference_as_percent_of_the_mean_size": 6.1, "mean_absolute_difference_in_changes_between_members_as_percent_of_their_mean_size": 6.8}}}, {"quantity": "the reverse barrier, in eV", "methods_and_checks": [{"for": ["H that leaves", "a proton that strips its H"], "about": "Plane-wave PAW DFT, with waves that fade out about a cutoff of 510 eV and end at 561, the one k-point (¼, ¼, ¼) and 0.01 eV of Gaussian smearing. A learned potential proposed each route, and r²SCAN and HSE06 each relaxed its ends and its elastic band, unless a member's note says otherwise. The other hybrids are single points on HSE06's path, and the other functionals on r²SCAN's. Each member has its own lowest route, so the partner atoms can differ, as well as what the series changes. A route has a start and an end. Each is this route's own local minimum, with the reactants or the products side by side, and their lowest form can lie well under it. Against 10 measured activation energies of H₂'s reaction with dangling bonds and of the H's loss, with zero-point terms, HSE06 was 0.35 eV off on average (16% of their size). That missed our marks, but beat predicting no change between like cases. The others' mean misses were: HISS 0.36 eV (17%), r²SCAN 0.39 eV (18%). At the Si and Ge of a channel, its barriers counted from H₂ in the gas were on average 0.33 eV too low (21%), and its energies to free an H atom 0.48 eV too high (18%). Some of the measured barriers count from H₂ dissolved in the oxide, which could move that first error by 0.1 eV (6%) either way. Those are all in Si, SiGe, SiC or SiO₂, and no other material's, passivant's or step's energy was checked."}, {"for": ["H₂"], "about": "Plane-wave PAW DFT, with waves that fade out about a cutoff of 510 eV and end at 561, the one k-point (¼, ¼, ¼) and 0.01 eV of Gaussian smearing. A learned potential proposed each route, and r²SCAN and HSE06 each relaxed its ends and its elastic band, unless a member's note says otherwise. The other hybrids are single points on HSE06's path, and the other functionals on r²SCAN's. Each member has its own lowest route, so the partner atoms can differ, as well as what the series changes. A route has a start and an end. Each is this route's own local minimum, with the reactants or the products side by side, and their lowest form can lie well under it. A site alone was relaxed once from the clean stack's structure, with no search for lower forms. Against 10 measured activation energies of H₂'s reaction with dangling bonds and of the H's loss, with zero-point terms, HSE06 was 0.35 eV off on average (16% of their size). That missed our marks, but beat predicting no change between like cases. The others' mean misses were: HISS 0.36 eV (17%), r²SCAN 0.39 eV (18%). At the Si and Ge of a channel, its barriers counted from H₂ in the gas were on average 0.33 eV too low (21%), and its energies to free an H atom 0.48 eV too high (18%). Some of the measured barriers count from H₂ dissolved in the oxide, which could move that first error by 0.1 eV (6%) either way. Those are all in Si, SiGe, SiC or SiO₂, and no other material's, passivant's or step's energy was checked."}], "members": [{"member": "H that leaves", "note": "The step is H in the O vacancy → the vacancy + H on a nearby anion, in a cell of charge +1.", "HSE06": 1.11, "HISS": 1.19, "r²SCAN": 0.95}, {"member": "H₂", "note": "The step is the O vacancy + H₂ → 2 H on its cations.", "HSE06": 2.04, "HISS": 2.26, "r²SCAN": 2.05, "r²SCAN+rVV10": 2.03, "RPBE": 1.86}, {"member": "a proton that strips its H", "note": "The step is H in the O vacancy + H on a nearby anion → the vacancy + H₂, in a cell of charge +2.", "HSE06": 0.12, "HISS": 0.18, "r²SCAN": 0.11}], "agreement": {"margin": 0.05, "all methods": {"on_each_member's_sign": {"agree": 3, "disagree": 0}, "on_each_pair's_order": {"agree": 3, "disagree": 0}}, "HISS against HSE06": {"on_each_member's_sign": {"agree": 3, "disagree": 0}, "on_each_pair's_order": {"agree": 3, "disagree": 0}, "mean_difference": 0.12, "mean_absolute_difference_as_percent_of_the_mean_size": 11.0, "mean_absolute_difference_in_changes_between_members_as_percent_of_their_mean_size": 8.3}, "r²SCAN against HSE06": {"on_each_member's_sign": {"agree": 3, "disagree": 0}, "on_each_pair's_order": {"agree": 3, "disagree": 0}, "mean_difference": -0.0533, "mean_absolute_difference_as_percent_of_the_mean_size": 5.5, "mean_absolute_difference_in_changes_between_members_as_percent_of_their_mean_size": 8.9}}}, {"quantity": "the reaction energy, in eV", "methods_and_checks": [{"for": ["H that leaves", "a proton that strips its H"], "about": "Plane-wave PAW DFT, with waves that fade out about a cutoff of 510 eV and end at 561, the one k-point (¼, ¼, ¼) and 0.01 eV of Gaussian smearing. A learned potential proposed each route, and r²SCAN and HSE06 each relaxed its ends and its elastic band, unless a member's note says otherwise. The other hybrids are single points on HSE06's path, and the other functionals on r²SCAN's. Each member has its own lowest route, so the partner atoms can differ, as well as what the series changes. A route has a start and an end. Each is this route's own local minimum, with the reactants or the products side by side, and their lowest form can lie well under it. Against 10 measured activation energies of H₂'s reaction with dangling bonds and of the H's loss, with zero-point terms, HSE06 was 0.35 eV off on average (16% of their size). That missed our marks, but beat predicting no change between like cases. The others' mean misses were: HISS 0.36 eV (17%), r²SCAN 0.39 eV (18%). At the Si and Ge of a channel, its barriers counted from H₂ in the gas were on average 0.33 eV too low (21%), and its energies to free an H atom 0.48 eV too high (18%). Some of the measured barriers count from H₂ dissolved in the oxide, which could move that first error by 0.1 eV (6%) either way. Those are all in Si, SiGe, SiC or SiO₂, and no other material's, passivant's or step's energy was checked."}, {"for": ["H₂"], "about": "Plane-wave PAW DFT, with waves that fade out about a cutoff of 510 eV and end at 561, the one k-point (¼, ¼, ¼) and 0.01 eV of Gaussian smearing. A learned potential proposed each route, and r²SCAN and HSE06 each relaxed its ends and its elastic band, unless a member's note says otherwise. The other hybrids are single points on HSE06's path, and the other functionals on r²SCAN's. Each member has its own lowest route, so the partner atoms can differ, as well as what the series changes. A route has a start and an end. Each is this route's own local minimum, with the reactants or the products side by side, and their lowest form can lie well under it. A site alone was relaxed once from the clean stack's structure, with no search for lower forms. Against 10 measured activation energies of H₂'s reaction with dangling bonds and of the H's loss, with zero-point terms, HSE06 was 0.35 eV off on average (16% of their size). That missed our marks, but beat predicting no change between like cases. The others' mean misses were: HISS 0.36 eV (17%), r²SCAN 0.39 eV (18%). At the Si and Ge of a channel, its barriers counted from H₂ in the gas were on average 0.33 eV too low (21%), and its energies to free an H atom 0.48 eV too high (18%). Some of the measured barriers count from H₂ dissolved in the oxide, which could move that first error by 0.1 eV (6%) either way. Those are all in Si, SiGe, SiC or SiO₂, and no other material's, passivant's or step's energy was checked."}], "members": [{"member": "H that leaves", "note": "The step is H in the O vacancy → the vacancy + H on a nearby anion, in a cell of charge +1.", "HSE06": 2.23, "HISS": 2.48, "r²SCAN": 2.46}, {"member": "H₂", "note": "The step is the O vacancy + H₂ → 2 H on its cations.", "HSE06": -1.13, "HISS": -1.25, "r²SCAN": -1.26, "r²SCAN+rVV10": -1.24, "RPBE": -1.05}, {"member": "a proton that strips its H", "note": "The step is H in the O vacancy + H on a nearby anion → the vacancy + H₂, in a cell of charge +2.", "HSE06": 0.41, "HISS": 0.42, "r²SCAN": 0.34}], "agreement": {"margin": 0.05, "all methods": {"on_each_member's_sign": {"agree": 3, "disagree": 0}, "on_each_pair's_order": {"agree": 3, "disagree": 0}}, "HISS against HSE06": {"on_each_member's_sign": {"agree": 3, "disagree": 0}, "on_each_pair's_order": {"agree": 3, "disagree": 0}, "mean_difference": 0.0467, "mean_absolute_difference_as_percent_of_the_mean_size": 10.1, "mean_absolute_difference_in_changes_between_members_as_percent_of_their_mean_size": 11.0}, "r²SCAN against HSE06": {"on_each_member's_sign": {"agree": 3, "disagree": 0}, "on_each_pair's_order": {"agree": 3, "disagree": 0}, "mean_difference": 0.01, "mean_absolute_difference_as_percent_of_the_mean_size": 11.4, "mean_absolute_difference_in_changes_between_members_as_percent_of_their_mean_size": 10.7}}}]}